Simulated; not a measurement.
{"formula": "La3YTe6", "space_group": "P2_1/c", "property": "electric field gradients and quadrupole couplings", "method": {"name": "r²SCAN+rVV10", "program": "dft", "known_error": "In our tests on 74 crystals, 83 quadrupole couplings of various elements lay typically 10% from the measured ones, and within 25% four times in five, though small ones can be far off."}, "notes": ["The gradients are for atoms at rest. Vzz is the tensor's principal value of largest size. A coupling is the size of eQVzz/h, for the isotope's tabulated quadrupole moment Q (Stone, IAEA, INDC(NDS)-0833, 2021). A site's number counts its element's sites in the structure's order.", "Spin–orbit coupling is left out, which can move the gradients at and beside Te. In our tests it moved some heavy elements' by next to nothing, and Bi's in Bi₂Se₃ by over half.", "The remaining notes are on the crystal's structure and ground state.", "The gap in r²SCAN+rVV10 is typically 20 to 30% too narrow, by our tests.", "With spin–orbit coupling a gap in r²SCAN+rVV10 is usually too narrow, so it needn't be nearer the real one than the gap without."], "caution": "Some of these results are doubtful; see the notes after them.", "structure": {"cell": {"a": 7.491, "b": 8.429, "c": 13.425, "beta": 122.39}, "sites": [["La", "2a", 0, 0, 0], ["La", "4e", 0.3047, 0.1149, 0.7552], ["Y", "2d", 0.5, 0, 0.5], ["Te", "4e", 0.0963, 0.0545, 0.2582], ["Te", "4e", 0.2446, 0.6731, 0.0783], ["Te", "4e", 0.4195, 0.1821, 0.075]], "relaxed_in": "r²SCAN+rVV10", "starting_structure": "a calculated one from the Alexandria database"}, "values": {"sites": {"La1": {"Vzz_1e21_V_per_m2": 3.46, "asymmetry": 0.95, "Vzz_axis": "at 72° to its shortest bond (to Te)", "isotope": "139La", "quadrupole_coupling_size_MHz": 17.2, "highest_NQR_line_MHz": 3.33}, "La2": {"Vzz_1e21_V_per_m2": -9.56, "asymmetry": 0.51, "Vzz_axis": "along b", "isotope": "139La", "quadrupole_coupling_size_MHz": 47.6, "highest_NQR_line_MHz": 9.93}, "Y": {"Vzz_1e21_V_per_m2": -2.79, "asymmetry": 0.51}, "Te1": {"Vzz_1e21_V_per_m2": 6.35, "asymmetry": 0.79}, "Te2": {"Vzz_1e21_V_per_m2": -8.43, "asymmetry": 0.91}, "Te3": {"Vzz_1e21_V_per_m2": -11.3, "asymmetry": 0.63}}}, "ground_state": {"method": "r²SCAN+rVV10", "program": "dft", "energy_above_hull_meV_per_atom": 70, "magnetic_order": "none"}, "notes_on_the_results": {"notes": ["Where the asymmetry is near 1, Vzz's sign and axis say little.", "The remaining notes are on the crystal's structure and ground state.", "The crystal lies 70 meV per atom above another structure of this formula, one built by analogy with a form of La₃LuSe₆, in space group Pnnm.", "The ground state's band edges weren't searched for again with spin–orbit coupling, so its gap with that may be too wide."]}, "run_times": {"this_property": ["r²SCAN+rVV10 single point with electric field gradients (20 atoms, 60 k-points): 14 s on 16 vCPUs (AMD EPYC)."]}}